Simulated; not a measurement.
{"formula": "Cs2TiIBr5", "space_group": "I4mm", "property": "refractive index and optical absorption", "method": {"name": "r²SCAN+rVV10 by independent particles, moved to HSE06's gap, without excitons, local fields, phonons or spin–orbit coupling", "program": "dft", "known_error": "In our tests on 54 crystals with direct gaps over 1.2 eV, it missed the refractive index measured below the gap by 3% on average, while Abbe numbers were about a quarter too high, and absorption near the edge was often only half the measured."}, "notes": ["If p, d or f levels of I form a band edge, spin–orbit coupling mixes them, which can brighten a weak or forbidden transition, though not one that parity forbids, and can shrink the spread between polarisations.", "The onsets share the error of HSE06's gap. We have no test on such crystals, and in our tests on other compounds of early transition metals HSE06 was usually wider than the measured gap, mostly an edge of absorption, by 0.4 to 1.0 eV.", "The remaining notes are on the crystal's structure and ground state.", "The gap of a halide in r²SCAN+rVV10 is typically 25 to 35% too narrow, by our tests.", "With spin–orbit coupling a gap in r²SCAN+rVV10 is usually too narrow, so it needn't be nearer the real one than the gap without."], "caution": "Some of these results are doubtful; see the notes after them.", "values": {"refractive_index_at_long_wavelengths": 2.08, "electronic_permittivity": 4.31, "refractive_index_at_589_nm": 2.36, "refractive_index_at_589_nm_by_polarisation": {"across c": 2.3, "along c": 2.47}, "birefringence_at_long_wavelengths": 0.05, "birefringence_at_589_nm": 0.176, "abbe_number": null, "onset_of_direct_absorption_at_1_per_μm_eV": 2.22, "onset_above_band_gap_eV": 0.07, "onset_of_direct_absorption_at_10_per_μm_eV": 2.55, "direct_absorption_at_589_nm_per_μm": 0, "efficiency_of_an_ideal_solar_cell_0.5_μm_thick_by_direct_absorption_percent": 17.4}, "structure": {"cell": {"a": 7.665, "c": 10.677}, "sites": [["Cs", "4b", 0, 0.5, 0], ["Ti", "2a", 0, 0, 0.2457], ["I", "2a", 0, 0, 0.5065], ["Br", "2a", 0, 0, 0.0107], ["Br", "8c", 0.232, 0.232, 0.2509]], "relaxed_in": "r²SCAN+rVV10", "starting_structure": "a calculated one from the Alexandria database"}, "ground_state": {"method": "r²SCAN+rVV10", "program": "dft", "energy_above_hull_meV_per_atom": 6, "magnetic_order": "none"}, "notes_on_the_results": {"notes": ["Every transition is moved up by 0.83 eV, which makes the least direct gap 2.21 eV, as in HSE06. The band gap in HSE06 is 2.15 eV, and without phonons nothing is absorbed between the two.", "The transition across r²SCAN+rVV10's least direct gap, at Γ, is weak: its Kane energy 2|p|²/m is 0.12 eV, as a mean over polarisations (0.00 across c and 0.36 along c). Several states lie at each end, and the Kane energy is summed over those at one end. The first transition at that point whose mean Kane energy is 1 eV or more lies 1.31 eV higher.", "Some polarisation reaches 1 per μm at 2.21 eV, and at 2.31 eV all of them do, a spread of 0.10 eV. By axis, it is first reached at 2.31 eV across c and 2.21 eV along c.", "Up to 9 eV, the mean ε₂, smoothed by 0.1 eV, has 6 peaks, of which the lowest in energy and the most prominent are 2.8 at 2.7 eV, 3.4 at 3.6 eV, 3.1 at 4.6 eV and 2.7 at 6.4 eV.", "The mean index rises by 0.4315 from 656 to 486 nm, for an Abbe number of 3.2, which doesn't count, since the crystal absorbs at or near those wavelengths.", "Sunlight (AM1.5G) offers 11.5 mA/cm² above the band gap of 2.15 eV, of which a film 500 nm thick on a mirror, with no reflection at its front, absorbs 10.2 by direct transitions. With only the radiative loss of a perfect absorber with that gap, a film's efficiency would be 17.4%.", "Spin–orbit coupling, which is left out, narrows the least direct gap by 0.25 eV, and may move the onsets by as much. The absorption at 589 nm could then be much stronger."]}, "run_times": {"this_property": ["HSE06 single point with band energies (9 atoms, 75 k-points, bands at 6 k-points): 43 s on 16 vCPUs (Intel Xeon).", "r²SCAN+rVV10 single point with independent-particle optics (9 atoms, 75 k-points, 100 bands, k·p interpolation between the k-points): 69 s on 4 vCPUs (Intel Xeon).", "r²SCAN+rVV10 single point with independent-particle optics (9 atoms, 75 k-points, 1 k-point for the optics, 21 empty bands): 51 s on 4 vCPUs (Intel Xeon).", "Together these used 19 vCPU-minutes."]}}